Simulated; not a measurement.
{"formula": "SrBi2HfO6", "space_group": "R3", "property": "piezoelectric response", "method": {"name": "r²SCAN, from the Berry phases and stresses of strained cells, the Born charges and the vibrations at Γ, at 0 K", "program": "dft", "known_error": "In our tests of r²SCAN on three crystals like wurtzite, d₃₃ was 2 to 20% from the measured one, and a soft crystal's coefficients, or those whose electrons' and atoms' parts largely cancel, can be much further off."}, "notes": ["The coefficients are the independent ones of one domain, in Voigt's notation, with x along a and y in the plane of a and b. e is for a held strain, and d for a free crystal. Both change sign in the inverted crystal.", "The values leave out spin–orbit coupling.", "The remaining notes are on the crystal's structure and ground state.", "With spin–orbit coupling a gap in r²SCAN is usually too narrow, so it needn't be nearer the real one than the gap without."], "caution": "The crystal's structure or ground state is in some doubt; see the notes after the results.", "values": {"largest_longitudinal_e_C_per_m2": null, "largest_longitudinal_d_pC_per_N": null, "largest_shear_d_pC_per_N": null, "size_of_hydrostatic_d_pC_per_N": null, "largest_longitudinal_g_mV_m_per_N": null, "largest_thickness_coupling_k2_percent": null, "largest_shear_thickness_coupling_k2_percent": null, "largest_clamped_film_e31f_C_per_m2": null, "largest_harvesting_figure_GPa": null, "e_C_per_m2": null, "d_pC_per_N": null}, "structure": {"cell": {"a": 6.015, "c": 15.066}, "sites": [["Bi", "3a", 0, 0, 0], ["Bi", "3a", 0, 0, 0.4995], ["Sr", "3a", 0, 0, 0.7211], ["Hf", "3a", 0, 0, 0.2084], ["O", "9b", 0.0742, 0.4116, 0.7722], ["O", "9b", 0.0733, 0.7348, 0.2654]], "relaxed_in": "r²SCAN", "starting_structure": "a guess, made by putting other elements into a known structure and scaling its cell"}, "ground_state": {"method": "r²SCAN", "program": "dft", "energy_above_hull_meV_per_atom": 103, "magnetic_order": "none"}, "notes_on_the_results": {"notes": ["No reliable coefficients were found. With the atoms free, the lowest eigenvalue of the elastic constants, which counts a shear's constant twice, is −24.2 GPa, and still −18.6 GPa with the vibrations and strains stiffened by their likely error, so in this method the structure is mechanically unstable. The lowest eigenvalue belongs to a strain in the proportions ε₄ = −0.7, ε₅ = −0.1, ε₆ = 1, with x along a and y in the plane of a and b. What the strained cells gave in r²SCAN follows. Those numbers are for a cell that is held in this shape, and don't count as results. Elastic constants, with the atoms free and no field: C₁₁ = 110, C₁₂ = 104, C₁₃ = 29.1, C₃₃ = 78.8, C₄₄ = 20.1, C₁₄ = 1.7 and C₁₅ = −22.0 GPa. Piezoelectric stress coefficients, with x along a and y in the plane of a and b: e₁₁ = 1.61, e₁₄ = 1.56, e₁₅ = 1.88, e₂₂ = 2.57, e₃₁ = 3.29 and e₃₃ = 1.89 C/m².", "The remaining notes are on the crystal's structure and ground state.", "The crystal's relaxation moved far from the starting structure.", "Without spin–orbit coupling, a wide gap in r²SCAN of an oxide of Bi is typically within about 10% of the measured edge of absorption."]}, "run_times": {"this_property": ["r²SCAN DFPT Γ-point phonons, permittivity and Born charges with their ground state (10 atoms, 4×4×4 k-mesh, further k-points of its own for the field's response): 13 s on 16 vCPUs (AMD EPYC).", "r²SCAN single point with Berry-phase polarisation, 5 runs (10 atoms, 4×4×4 k-mesh): 12 to 19 s each on 4 vCPUs (Intel Xeon), summing to 88 s.", "Together these used 9.3 vCPU-minutes."]}}